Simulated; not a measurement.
{"formula": "K3Cd2SbO6", "space_group": "C2/m", "property": "point defect", "of": {"defect": "K on Cd's site"}, "method": {"name": "HSE06 supercell at one k-point, with the atoms held where r²SCAN left them after a search in PBEsol, and corrected for its size", "program": "VASP 6.6.1, with our DFT code for the band gap and the permittivities, and pydefect 0.10.1 for the correction", "known_error": "This sort of defect wasn't checked systematically, but donors' levels deeper than 0.1 eV were 0.3 eV from measured ones on average, and anion vacancies' 0.5 eV; it binds localised holes less deeply than our study in r²SCAN, by up to 2 eV in the widest gaps."}, "notes": ["Charges from +1 to −1 were calculated, in a supercell of 60 atoms whose images lie 9.8 Å apart. There, at one mean-value k-point, away from Γ, VASP relaxed nine defect structures with PBEsol, and then, with r²SCAN, the best at each charge that the defect held. A relaxation stops, often at its first step in the second functional, once it is predicted to gain under 4 meV more in the first or 8 meV in the second, and that gain is counted. One that runs out of steps may have up to 50 meV left. The size correction (after Kumagai and Oba) uses a static permittivity of 7.8 to 11.8 by axis.", "Only the nearest neighbours are listed, so longer bonds may be left out.", "The remaining notes are on the crystal's structure and ground state.", "The gap of an oxide of Zn, Cd, In or tetravalent Sn in r²SCAN is often half the real one."], "caution": "Some of these results are doubtful; see the notes after them.", "values": {"host_band_gap_eV": 3.33, "stable_charges": [0, -1], "further_charges_may_be_stable": true, "transition_levels": [{"charges": "0/-1", "above_valence_band_eV": null, "below_conduction_band_eV": null}]}, "structure": {"cell": {"a": 5.797, "b": 10.029, "c": 6.353, "beta": 107.64}, "sites": [["K", "2a", 0, 0, 0], ["K", "4g", 0, 0.324, 0], ["Cd", "4h", 0, 0.1659, 0.5], ["Sb", "2d", 0, 0.5, 0.5], ["O", "4i", 0.2735, 0, 0.6895], ["O", "8j", 0.2084, 0.3542, 0.6859]], "relaxed_in": "r²SCAN", "starting_structure": "a calculated one from the Alexandria database"}, "ground_state": {"method": "r²SCAN", "program": "our DFT code", "energy_above_hull_meV_per_atom": 0, "magnetic_order": "none"}, "notes_on_the_results": {"notes": ["VASP then ran HSE06 on two of the defect's structures and on the perfect cell, with the atoms held. Those are the states that were stable in r²SCAN or might become so, and the hybrid hasn't tested any other charge. The valence-band top is the perfect cell's highest level, moved by r²SCAN's step from its k-point to the true top, and the gap of 3.3 eV is HSE06's by our DFT code. These values leave out spin–orbit coupling, which hardly changes the ground state's gap.", "As the Fermi level rises through the gap, the defect's charge goes from 0 to −1. (0/−1) isn't settled: at a charge of 0, the study in r²SCAN, with self-interaction taken out, traps its hole, and the hybrid binds it less than that study does, and by under 0.6 eV if at all, on a structure from that study. It isn't known whether the defect can turn positive.", "Counting from the valence-band top, the study from r²SCAN's energies, in the same gap, has (0/−1) at 0.91 eV. That study's energy at a charge of 0 isn't plain r²SCAN's, whose self-interaction tends to spread a carrier. The trapped hole's energy is taken from its orbital, as calculated in the same structure without that carrier.", "At a charge of −1, it has 6 O at 2.52 to 2.55 Å, where Cd had 6 O at 2.35 Å.", "With self-interaction taken out, the study in r²SCAN traps a hole 0.91 eV from the valence-band top, at a charge of 0. Methods can differ by half an eV or more on such a carrier, even on one structure.", "These further numbers aren't settled. A state at a charge of 0 isn't counted, since a carrier is bound less than in r²SCAN with its self-interaction taken out. If it is counted, then by HSE06's own states, at 0 and −1, (0/−1) lies 0.48 eV above the valence-band top.", "No starting structure put a second hole into the first one's distortion, so a state with two may lie lower than any here, which would deepen its level or add one.", "HSE06 often makes so wide a gap too narrow, by a few tenths of an eV or, in the widest, by over 2 eV, so levels may lie further from one edge or both than is given, and one just inside the true gap may be missed."]}, "run_times": {"this_property": ["Our DFT code, r²SCAN single point (12 atoms, 60 k-points): 20 s on 4 vCPUs (Intel Xeon Platinum 8259CL).", "Our DFT code, HSE06 single point with band energies (12 atoms, 63 k-points, bands at 4 k-points): 2.4 min on 16 vCPUs (Intel Xeon).", "Our DFT code, r²SCAN single point with band energies (12 atoms, 5×5×5 k-mesh, bands at 4 k-points): 20 s on 4 vCPUs (Intel Xeon).", "Our DFT code, r²SCAN DFPT Γ-point phonons, permittivity and Born charges with their ground state (12 atoms, 100 k-points, further k-points of its own for the field's response): 39 s on 16 vCPUs (Intel Xeon).", "pydefect, finite-size charge corrections, 16 runs: 1 to 3 s each on 4 vCPUs (AMD EPYC), summing to 33 s.", "Its runs, timed or not, include those on the perfect crystal, and the semilocal search for the defect's structures."]}}